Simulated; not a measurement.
{"formula": "Mg2PtGe", "space_group": "P2_1/m", "property": "Bader charges", "method": {"name": "r²SCAN, with Bader's analysis of the density", "program": "our DFT code", "known_error": "In our tests on over 100 crystals, our DFT code's and VASP's mean charges of an element differed by 0.01 e in the median, and by about 0.3 e at most, in perchlorates, where our DFT code's match a calculation with all the electrons."}, "notes": ["A Bader charge is not an oxidation state: in a salt it's usually smaller, and in an alloy it also counts how the atoms share the space.", "Our own script averages the atoms' charges, and gives any maximum of the density on a bond between two like atoms of a non-metal or metalloid to those atoms.", "Electrons between the atoms, as in an electride, count as an atom's unless the density has a maximum there.", "The values leave out spin–orbit coupling."], "caution": "The crystal's structure or ground state is in some doubt; see the notes after the results.", "structure": {"cell": {"a": 5.356, "b": 4.267, "c": 6.638, "beta": 109.19}, "sites": [["Mg", "2e", 0.1351, 0.25, 0.423], ["Mg", "2e", 0.2461, 0.25, 0.9171], ["Pt", "2e", 0.605, 0.25, 0.3237], ["Ge", "2e", 0.6743, 0.25, 0.7506]], "relaxed_in": "r²SCAN", "starting_structure": "a calculated one from the Alexandria database"}, "values": {"mean_charges_e": {"Mg": 1.58, "Pt": -2.36, "Ge": -0.81}, "mean_basin_volumes_Å3": {"Mg": 6.3, "Pt": 32.9, "Ge": 26.1}}, "ground_state": {"method": "r²SCAN", "program": "our DFT code", "energy_above_hull_meV_per_atom": 57, "magnetic_order": "none"}, "notes_on_the_results": {"notes": ["The remaining notes are on the crystal's structure and ground state.", "Another structure of this formula, one built by analogy with a form of Mg₂PtSi, in space group P6_3/mmc, lies 46 meV per atom below the crystal."]}, "run_times": {"this_property": ["Our DFT code, r²SCAN single point with Bader charges (8 atoms, 616 k-points): 13 s on 16 vCPUs (AMD EPYC)."]}}